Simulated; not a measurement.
{"formula": "Sr2AcRuO6", "space_group": "P2_1/c", "property": "Mössbauer parameters", "of": {"nucleus": "99Ru"}, "method": {"name": "r²SCAN", "program": "dft", "known_error": "In our tests its isomer shifts missed 11 measured ones by 0.06 mm/s on average, of a range of 1.9."}, "notes": ["The parameters are for atoms at rest. Velocities are for the γ ray of 89.4 keV. The coupling is eQVzz, for the excited level's tabulated quadrupole moment Q of +231 mb (Stone, IAEA, INDC(NDS)-0833, 2021).", "The hyperfine field rests on the calculated magnetic order, leaves out its orbital and dipolar parts, which can be as large, and isn't given as a value. In our tests on two oxides, with parallel spins, it was 0.9 and 2.9 times the measured one.", "The isomer shift is against Ru metal, from the density at the nucleus by a straight line that is fitted to the measured shifts of 11 sites. Four of those are complex ions, which we calculated in salts of our own choice. We haven't compared this nucleus's calculated couplings with measured ones.", "The gradients are those of the magnetic state, whose order, uneven filling of the orbitals or slight distortion can give a site a gradient or an asymmetry that the structure's symmetry forbids.", "The gradient at Ru depends on how its open d shell is filled, which spin–orbit coupling, left out here, can change. In our tests on four salts of Fe with nearly degenerate d orbitals, the splittings were mostly 1.6 to 3 times too large.", "Where the asymmetry is near 1, the signs and Vzz's axis say little.", "The remaining notes are on the crystal's structure and ground state.", "The magnetic orders were compared without spin–orbit coupling, which is strong on Ru, and can change which is lowest.", "r²SCAN can choose the wrong magnetic order, or give one to a crystal that really has none."], "caution": "The crystal's structure or ground state is in some doubt; see the notes after the results.", "values": {"sites": {"Ru": {"isomer_shift_mm_per_s": 0.04, "quadrupole_coupling_mm_per_s": 0.11, "Vzz_1e21_V_per_m2": 1.42, "asymmetry": 0.99, "contact_hyperfine_field_T": null}}}, "structure": {"cell": {"a": 5.893, "b": 6.098, "c": 10.221, "beta": 124.25}, "sites": [["Sr", "4e", 0.265, 0.0499, 0.7484], ["Ac", "2a", 0, 0, 0], ["Ru", "2d", 0.5, 0, 0.5], ["O", "4e", 0.1779, 0.0443, 0.2814], ["O", "4e", 0.2814, 0.6793, 0.0494], ["O", "4e", 0.3916, 0.2339, 0.0633]], "relaxed_in": "r²SCAN", "starting_structure": "a calculated one from the Alexandria database"}, "ground_state": {"method": "r²SCAN", "program": "dft", "energy_above_hull_meV_per_atom": 57, "magnetic_order": "antiferromagnetic"}, "notes_on_the_results": {"notes": ["At Ru the asymmetry is so near 1 that the quadrupole coupling and Vzz have no sign.", "At Ru the calculation gives a contact hyperfine field of size 50.8 T.", "By Löwdin's projections, Ru's d orbitals hold 5.91 electrons, and dxy + dx²−y² − (dxz + dyz)/2 − dz² is 0.00, with z along the axis of Vzz. These counts move charge from anions to cations, so they compare only between sites with like neighbours, and to about 0.03 electron. A positive imbalance makes Vzz more positive, but uneven p orbitals, which aren't counted, often outweigh it.", "The remaining notes are on the crystal's structure and ground state.", "Without a U, the gap in r²SCAN of a compound with moments on an open d shell can be several times too narrow."]}, "run_times": {"this_property": ["r²SCAN single point with electric field gradients (20 atoms, 126 k-points, spin-polarised): 51 s on 16 vCPUs (Intel Xeon).", "r²SCAN single point (20 atoms, 126 k-points, spin-polarised): 84 s on 16 vCPUs (Intel Xeon).", "Together these used 36 vCPU-minutes."]}}